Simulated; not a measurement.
{"material": "amorphous SiO₂/largely crystalline HfO₂ with an oxide layer of Yb", "family": "dipole layers between amorphous silica and largely crystalline hafnia", "design": {"dopant": "Yb", "codopant": null, "share": 50}, "added_cations_1e14_per_cm2": {"Yb": 7.26}, "method": "Learned potentials made this structure. NEP89 quenched the two films, and PET-MAD relaxed them, and then, with every mass set to 25 u, melted the middle of the stack at 5000 K, held it at 3200 K for 4.5 ps, cooled it to 1400 K in 9 ps and then to 100 K, and relaxed it. r²SCAN in VASP at 420 eV (PAW, Γ point, dipole correction) then relaxed it for up to 12 steps, towards 0.12 eV/Å. Atoms tagged 0 stayed where the potentials put them, and those tagged 2 moved as one body. A threshold shift is the vacuum step of a blank, which is the same stack with a layer of HfO₂, less this stack's. The learned potential is poor for open 4f shells, so it melted Lu in place of Yb, and only the DFT relaxation tells the two apart. There Yb is trivalent, with its 4f electrons held in the core, so their levels are left out of the gap. Our DFT code has no PAW file of Eu, Gd or Yb with 4f in the core, so VASP calculated these cells. The undoped ones are our DFT code's.", "check_against_measurements": "This method missed its check: for six elements, differences between mean shifts were 0.32 V off, where 0.25 was allowed and predicting no change gives 0.44. That supports a large change's direction, and not its size. The other quantities are unchecked. No measured shift was compared for Yb.", "limits": "There is no silicon channel, gate metal or fixed charge, and the layer was put at the interface by hand. The potentials have no explicit long-range electrostatics. PET-MAD's energies favour large dipoles more than r²SCAN's do, so it probably exaggerates differences between layers. The slab's free faces can set its gap. The melt's height is fixed by an assumed volume for each oxide, which the added thickness mostly repeats.", "note": "This is one small glass. Its step scatters from glass to glass by 0.6 to 1.2 V, depending on the layer, so only the mean of many is a prediction. A state's shares are of its weight inside VASP's PAW spheres, and another division would give other shares.", "zero_of_the_shifts": "The blank only adds HfO₂ to HfO₂, which should shift nothing, yet its vacuum step lies 0.26 ± 0.05 V from that of the stack with no layer, for an unknown cause. So the zero of these shifts is unsure by about that much, and those from the blank were mostly more negative than the measured ones.", "threshold_shift_of_all_cells_V": {"mean": -0.272, "standard_error": 0.088, "cells": 127, "mean_from_the_stack_with_no_layer": -0.004}, "r2SCAN": {"vacuum_step_hafnia_less_silica_eV": -1.323, "slab_gap_eV": 3.775, "highest_filled_state_shares": {"Si": 0.0, "O": 0.92, "Hf": 0.08, "Yb": 0.0}, "lowest_empty_state_shares": {"Si": 0.0, "O": 0.19, "Hf": 0.81, "Yb": 0.0}, "threshold_shift_V": -0.304, "largest_force_left_eV_per_angstrom": 0.1, "dopants": {"Yb": {"effective_coordination_number": 5.09, "oxygen_bond_angstrom": 2.201, "share_of_its_oxygens_on_Si": 0.52, "share_of_its_oxygens_on_Hf": 0.56}}, "Si_O_Si_bridges": 41, "oxygens_on_one_Si": 14, "O_O_bonds": 0}, "structure_from_the_learned_potentials": {"cell_angstrom": [10.5, 10.5, 29.0], "elements": "Si Si O O Si O O Si O Si Si Si O O O O Si Si O O O O Si O O O O O Si O Si O O O O O Si O Si O Si O O O O O O O O O Si O Si Si Si Si O Si O O O O O Si Si O O O O O O Si O O O O O O Hf O O O O O Hf O O Hf O Hf O O Hf O O O Hf Hf O Hf Hf O O Hf O O O O Hf Hf O Hf Hf Hf O O O O Hf O O O O O O O Hf O Hf Hf O O Hf O O O O Hf Hf Hf O Hf O O O O Yb O O O Yb O O O Yb Yb O O O Yb Yb O Yb Yb", "tags": "10011110111001011101001010100101101010011100011111101000111000010011101011221221211222222111112112122221121222212121111222111111212221212121112211111111111111111111", "positions_angstrom": [[4.373, 3.109, 15.273], [10.06, 7.42, 6.327], [2.42, 7.739, 7.465], [3.67, 7.993, 9.781], [9.97, 1.612, 14.07], [0.73, 3.686, 9.432], [4.87, 4.375, 12.367], [6.4, 3.985, 6.873], [5.93, 8.717, 10.954], [1.839, 1.486, 12.052], [4.488, 1.094, 12.851], [7.18, 6.887, 6.02], [9.618, 8.591, 7.378], [0.354, 1.433, 12.676], [2.889, 2.609, 8.389], [0.639, 9.237, 9.796], [0.092, 4.94, 10.313], [7.934, 3.728, 9.503], [6.654, 5.325, 5.93], [0.374, 4.78, 11.872], [2.307, 5.9, 5.669], [6.117, 7.909, 5.29], [3.976, 3.357, 11.472], [0.992, 3.598, 6.863], [8.434, 2.192, 9.262], [8.722, 7.001, 5.461], [9.33, 8.168, 11.65], [6.251, 1.048, 8.437], [8.091, 9.01, 7.743], [2.441, 3.067, 12.088], [3.432, 8.661, 8.315], [1.873, 0.884, 10.575], [5.439, 10.355, 13.085], [0.709, 1.144, 8.31], [0.404, 6.564, 10.046], [4.889, 4.062, 7.442], [6.174, 5.019, 11.589], [2.571, 5.163, 8.144], [4.986, 8.916, 5.915], [1.392, 8.08, 12.043], [1.474, 0.035, 9.248], [2.785, 8.841, 14.261], [0.806, 8.001, 5.422], [0.138, 6.085, 7.087], [6.625, 2.439, 6.292], [5.584, 6.237, 10.706], [4.358, 1.876, 16.328], [4.695, 2.293, 13.902], [7.259, 0.876, 11.07], [6.736, 3.856, 10.598], [2.543, 7.719, 13.111], [2.778, 10.134, 8.308], [0.265, 7.995, 10.838], [1.266, 2.675, 8.198], [3.678, 4.028, 8.509], [6.469, 0.862, 6.812], [3.977, 4.137, 10.072], [4.794, 7.638, 10.909], [4.592, 1.86, 11.402], [7.447, 4.266, 8.072], [7.717, 10.283, 6.756], [4.834, 8.659, 7.521], [3.55, 8.438, 5.228], [7.486, 0.863, 9.509], [1.484, 5.181, 6.918], [7.299, 7.582, 7.506], [9.016, 4.787, 10.015], [8.06, 9.795, 9.199], [9.743, 8.081, 15.226], [5.354, 0.035, 5.887], [2.892, 0.667, 12.969], [2.321, 7.546, 5.85], [8.952, 3.35, 16.923], [10.369, 8.972, 19.135], [3.936, 4.119, 23.721], [6.381, 7.613, 23.769], [8.147, 0.747, 20.105], [6.7, 5.862, 21.956], [7.817, 0.614, 22.236], [3.712, 5.599, 17.619], [3.98, 5.858, 21.76], [1.313, 0.036, 17.129], [7.818, 7.625, 20.136], [9.234, 9.361, 21.76], [7.818, 4.113, 22.242], [9.188, 7.614, 23.717], [3.934, 0.614, 23.712], [2.569, 7.611, 22.238], [6.376, 0.609, 23.761], [2.64, 6.273, 16.073], [7.654, 3.867, 20.084], [6.156, 9.985, 16.1], [5.206, 0.642, 17.586], [8.554, 2.277, 13.827], [9.182, 0.616, 23.713], [9.816, 0.169, 14.817], [8.465, 9.387, 19.203], [10.482, 5.861, 23.345], [1.779, 7.872, 16.928], [2.569, 4.113, 22.243], [5.234, 9.359, 23.34], [6.699, 2.364, 21.954], [1.454, 9.362, 21.958], [7.031, 5.824, 19.682], [2.129, 0.386, 20.043], [6.38, 4.108, 23.772], [7.387, 8.736, 14.017], [9.228, 2.367, 21.76], [5.231, 5.86, 23.348], [2.566, 0.613, 22.241], [3.979, 2.369, 21.762], [8.592, 2.126, 18.572], [7.821, 7.611, 22.242], [0.502, 3.306, 16.831], [1.45, 5.861, 21.951], [2.275, 2.881, 17.547], [9.65, 5.23, 14.426], [7.567, 5.692, 17.867], [5.698, 2.71, 19.996], [9.186, 4.119, 23.718], [3.982, 9.359, 21.756], [1.449, 2.362, 21.951], [2.538, 4.146, 20.123], [2.828, 7.696, 19.975], [6.524, 2.146, 18.272], [5.328, 7.04, 19.371], [1.695, 9.373, 18.617], [0.79, 5.255, 16.566], [10.481, 9.361, 23.347], [3.586, 5.807, 19.568], [1.131, 7.609, 23.768], [1.125, 0.613, 23.77], [5.231, 2.362, 23.347], [0.5, 2.615, 14.911], [1.129, 4.109, 23.768], [8.269, 8.307, 17.369], [3.938, 7.612, 23.71], [4.758, 8.9, 19.792], [10.48, 2.362, 23.345], [8.226, 9.581, 15.872], [3.852, 9.628, 18.202], [2.101, 2.295, 19.35], [6.705, 9.36, 21.948], [9.228, 5.864, 21.76], [5.254, 4.579, 19.683], [2.046, 6.418, 13.992], [1.108, 4.471, 13.728], [7.485, 6.21, 15.307], [4.004, 7.555, 12.381], [7.276, 5.411, 12.712], [1.058, 9.36, 15.465], [8.597, 0.383, 17.519], [0.094, 2.495, 18.804], [4.205, 1.724, 19.167], [9.23, 6.384, 16.551], [5.196, 8.834, 14.555], [3.108, 4.153, 15.137], [5.763, 3.983, 15.535], [6.25, 9.881, 19.035], [8.705, 6.968, 13.51], [7.439, 9.567, 11.932], [4.481, 7.055, 15.537], [7.751, 4.097, 14.486], [5.825, 5.803, 16.574]]}, "structure_after_r2SCAN": {"cell_angstrom": [10.5, 10.5, 29.0], "elements": "Si Si O O Si O O Si O Si Si Si O O O O Si Si O O O O Si O O O O O Si O Si O O O O O Si O Si O Si O O O O O O O O O Si O Si Si Si Si O Si O O O O O Si Si O O O O O O Si O O O O O O Hf O O O O O Hf O O Hf O Hf O O Hf O O O Hf Hf O Hf Hf O O Hf O O O O Hf Hf O Hf Hf Hf O O O O Hf O O O O O O O Hf O Hf Hf O O Hf O O O O Hf Hf Hf O Hf O O O O Yb O O O Yb O O O Yb Yb O O O Yb Yb O Yb Yb", "tags": "10011110111001011101001010100101101010011100011111101000111000010011101011221221211222222111112112122221121222212121111222111111212221212121112211111111111111111111", "positions_angstrom": [[4.72, 2.879, 15.269], [10.06, 7.42, 6.327], [2.42, 7.739, 7.465], [3.743, 7.96, 9.756], [10.2, 1.387, 14.059], [0.759, 3.654, 9.451], [4.963, 4.328, 12.334], [6.4, 3.985, 6.873], [6.089, 8.624, 10.837], [2.024, 1.366, 12.054], [4.736, 1.002, 12.795], [7.18, 6.887, 6.02], [9.618, 8.591, 7.378], [0.526, 1.229, 12.629], [2.889, 2.609, 8.389], [0.72, 9.213, 9.805], [0.14, 4.92, 10.307], [7.989, 3.696, 9.467], [6.654, 5.325, 5.93], [0.414, 4.806, 11.879], [2.307, 5.9, 5.669], [6.117, 7.909, 5.29], [4.069, 3.297, 11.451], [0.992, 3.598, 6.863], [8.482, 2.163, 9.196], [8.722, 7.001, 5.461], [9.486, 8.076, 11.595], [6.251, 1.048, 8.437], [8.091, 9.01, 7.743], [2.544, 2.981, 12.096], [3.432, 8.661, 8.315], [2.022, 0.84, 10.55], [5.634, 10.206, 12.995], [0.709, 1.144, 8.31], [0.507, 6.51, 9.968], [4.889, 4.062, 7.442], [6.258, 4.942, 11.521], [2.571, 5.163, 8.144], [4.986, 8.916, 5.915], [1.564, 7.918, 11.982], [1.499, 0.041, 9.246], [2.994, 8.652, 14.178], [0.806, 8.001, 5.422], [0.138, 6.085, 7.087], [6.625, 2.439, 6.292], [5.7, 6.145, 10.596], [4.797, 1.552, 16.226], [5.11, 2.18, 13.833], [7.337, 0.853, 11.065], [6.789, 3.747, 10.558], [2.732, 7.535, 13.029], [2.778, 10.134, 8.308], [0.414, 7.922, 10.794], [1.266, 2.675, 8.198], [3.678, 4.028, 8.509], [6.469, 0.862, 6.812], [3.994, 4.11, 10.071], [4.933, 7.564, 10.804], [4.709, 1.809, 11.355], [7.447, 4.266, 8.072], [7.717, 10.283, 6.756], [4.834, 8.659, 7.521], [3.55, 8.438, 5.228], [7.508, 0.865, 9.497], [1.484, 5.181, 6.918], [7.299, 7.582, 7.506], [9.061, 4.762, 9.992], [8.083, 9.793, 9.196], [10.018, 7.816, 15.091], [5.354, 0.035, 5.887], [3.126, 0.611, 12.972], [2.321, 7.546, 5.85], [9.385, 2.777, 16.894], [10.773, 8.364, 18.866], [4.503, 3.526, 23.536], [6.948, 7.02, 23.583], [8.651, 0.142, 19.965], [7.268, 5.268, 21.771], [8.385, 0.02, 22.051], [4.058, 5.225, 17.461], [4.547, 5.265, 21.575], [1.755, -0.324, 17.164], [8.301, 7.042, 19.962], [9.802, 8.768, 21.574], [8.385, 3.52, 22.057], [9.756, 7.021, 23.532], [4.502, 0.021, 23.526], [3.136, 7.018, 22.053], [6.943, 0.016, 23.576], [3.014, 5.915, 15.919], [8.157, 3.278, 19.903], [6.477, 9.613, 15.951], [5.573, 0.216, 17.452], [8.797, 2.094, 13.835], [9.749, 0.022, 23.528], [10.076, -0.077, 14.768], [8.88, 8.834, 19.01], [11.05, 5.268, 23.16], [2.111, 7.509, 16.772], [3.136, 3.52, 22.057], [5.801, 8.766, 23.155], [7.267, 1.77, 21.769], [2.022, 8.769, 21.773], [7.535, 5.24, 19.491], [2.62, -0.164, 19.906], [6.947, 3.515, 23.587], [7.626, 8.486, 13.824], [9.795, 1.774, 21.575], [5.798, 5.267, 23.163], [3.133, 0.02, 22.055], [4.546, 1.776, 21.576], [9.078, 1.603, 18.493], [8.388, 7.018, 22.056], [0.887, 2.956, 16.776], [2.017, 5.268, 21.766], [2.661, 2.452, 17.404], [9.816, 4.963, 14.366], [8.078, 5.188, 17.688], [6.157, 2.155, 19.85], [9.754, 3.526, 23.533], [4.549, 8.766, 21.57], [2.016, 1.769, 21.766], [3.08, 3.555, 19.958], [3.356, 7.102, 19.83], [6.988, 1.543, 18.175], [5.847, 6.472, 19.019], [2.126, 8.85, 18.502], [1.117, 4.897, 16.385], [11.048, 8.768, 23.162], [4.09, 5.213, 19.396], [1.698, 7.016, 23.583], [1.692, 0.02, 23.584], [5.798, 1.769, 23.162], [0.801, 2.354, 14.843], [1.696, 3.516, 23.583], [8.473, 7.859, 17.204], [4.505, 7.019, 23.525], [5.23, 8.315, 19.559], [11.047, 1.769, 23.16], [8.512, 9.216, 15.759], [4.282, 9.091, 18.037], [2.518, 1.741, 19.168], [7.272, 8.767, 21.763], [9.795, 5.27, 21.574], [5.767, 4.025, 19.469], [2.314, 6.175, 13.869], [1.256, 4.278, 13.676], [7.751, 6.01, 15.191], [4.201, 7.433, 12.3], [7.408, 5.288, 12.611], [1.328, 9.09, 15.448], [9.06, -0.143, 17.4], [0.541, 2.058, 18.756], [4.633, 1.227, 19.017], [9.602, 6.054, 16.371], [5.456, 8.563, 14.358], [3.411, 3.874, 15.088], [6.04, 3.836, 15.585], [6.666, 9.393, 18.891], [8.93, 6.748, 13.377], [7.617, 9.475, 11.811], [4.776, 6.809, 15.425], [7.864, 3.91, 14.329], [6.207, 5.72, 16.586]]}, "run_times": ["melt and quench of 2 cells with the learned potential PET-MAD, 64 runs (164 atoms): 2,050 to 5,884 s each on 4 vCPUs (AMD EPYC, Intel Xeon).", "r²SCAN relaxation in VASP, 128 runs (164 atoms): 921 to 14,231 s each on 16 vCPUs (AMD EPYC, Intel Xeon).", "HSE06 single point in VASP, 4 runs (164 atoms): 1,206 to 1,840 s each on 16 vCPUs (AMD EPYC)."]}